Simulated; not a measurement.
{"formula": "Cs2RbRhO2", "space_group": "Pnnm", "property": "magnetic ground state among collinear orders", "method": {"name": "r²SCAN+rVV10", "program": "dft", "known_error": "On insulators without a U in our tests, it told rightly whether a magnet has a net moment or is an antiferromagnet in 124 of 135, missed measured ordered moments by 0.4 μB on average, and gave an order to 9 of 22 that really have none. Its competing phases and elements may have used any of our builds. Put on one zero, their energies agreed within 0.13 meV per atom in nine of ten, but about one magnetic run in fifty ended in another state."}, "notes": ["The moments are spins alone, and a site's is that within a sphere whose radius is about 0.4 of its atom's shortest bond. That holds only a third to three quarters of a 4d or 5d ion's spin.", "Without a U, the gap in r²SCAN+rVV10 of a compound with moments on an open d shell can be several times too narrow."], "caution": "Some of these results are doubtful; see the notes after them.", "structure": {"cell": {"a": 6.182, "b": 11.489, "c": 4.552}, "sites": [["Cs", "4g", 0.399, 0.2361, 0], ["Rb", "2a", 0, 0, 0], ["Rh", "2c", 0, 0.5, 0], ["O", "4g", 0.2431, 0.5995, 0]], "relaxed_in": "r²SCAN+rVV10", "starting_structure": "a calculated one from the Alexandria database"}, "values": {"magnetic_order": "antiferromagnetic", "kind_of_order_is_decided_in_this_method": true, "net_moment_μB_per_formula_unit": 0.0, "site_moments_μB": {"Rh": [1.07, -1.07], "O": [0.28, -0.28]}, "list_of_orders": [{"order": "the ground state's order (spins opposed in all of the Rh–Rh pairs at 4.55 Å, none at 6.18 Å and half at 6.91 Å)", "energy_meV_per_magnetic_atom": -2.4}, {"order": "spins opposed in none of the Rh–Rh pairs at 4.55 Å, all at 6.18 Å and half at 6.91 Å", "energy_meV_per_magnetic_atom": -1.4}, {"order": "spins opposed in all of the Rh–Rh pairs at 4.55 Å, all at 6.18 Å and half at 6.91 Å", "energy_meV_per_magnetic_atom": -1.3}, {"order": "spins opposed in none of the Rh–Rh pairs at 4.55 Å, none at 6.18 Å and all at 6.91 Å", "energy_meV_per_magnetic_atom": -0.8}, {"order": "parallel spins", "energy_meV_per_magnetic_atom": 0}]}, "ground_state": {"method": "r²SCAN+rVV10", "program": "dft", "energy_above_hull_meV_per_atom": 52}, "notes_on_the_results": {"notes": ["By their coarse meshes of k-points, the list's energies can be several meV off.", "Spins are opposed in all of the Rh–Rh pairs at 4.55 Å and in none at 6.18 Å. The spins form (001) layers 2.3 Å apart, two up and two down.", "This is the lowest state found from seven collinear starts. The list's distances and energies, per Rh, are from rougher runs with fewer k-points, on the structure relaxed from parallel spins. With the full k-points, and relaxed only where that promised a gain, this state lies 2.4 meV per Rh below parallel spins. Relaxing this order promised next to no gain, so its structure is the one to which the parallel start relaxed. The list leaves out further states, from −0.4 up.", "The ground state leaves out spin–orbit coupling, which is strong on Rh, and can change or remove the moments, and with them the order and any gap."]}}